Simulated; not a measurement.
{"formula": "CsMgAlF6", "space_group": "Imma", "property": "band gap", "method": {"name": "HSE06, without phonons or spin–orbit coupling, but for the values that name the coupling", "program": "dft"}, "notes": ["HSE06's band edges were sought on its k-mesh, at points where the ground state's bands lie at or near their edges, and where its own levels pointed to a narrower gap. So a place that symmetry doesn't fix is usually taken from those bands, and is only rough.", "Coordinates of k are in the reciprocal axes of the conventional cell."], "structure": {"cell": {"a": 7.031, "b": 7.194, "c": 10.046}, "sites": [["Cs", "4e", 0, 0.25, 0.6246], ["Mg", "4a", 0, 0, 0], ["Al", "4c", 0.25, 0.25, 0.25], ["F", "4e", 0, 0.25, 0.3026], ["F", "4e", 0, 0.25, 0.9242], ["F", "16j", 0.2027, 0.0731, 0.1289]], "relaxed_in": "r²SCAN", "starting_structure": "a calculated one from the Materials Project"}, "values": {"band_gap_eV": 9.34, "gap_type": "indirect", "valence_top_at": "near k = (0.02, 0.58, 0)", "conduction_bottom_at": "Γ", "least_direct_gap_eV": 9.5, "least_direct_gap_at": "Γ", "band_gap_with_spin_orbit_eV": 9.34}, "ground_state": {"method": "r²SCAN", "program": "dft", "energy_above_hull_meV_per_atom": 0, "band_gap_eV": 8.06, "magnetic_order": "none"}, "notes_on_the_results": {"notes": ["Spin–orbit coupling doesn't change the gap in r²SCAN on this structure, and so is taken not to change HSE06's."], "on_the_method": {"known_error": "In our tests on 19 halides to which it gave over 6 eV, HSE06 was 2 eV narrower than the measured gap on average."}}, "run_times": {"this_property": ["HSE06 single point with band energies (18 atoms, 3×3×3 k-mesh, bands at 6 k-points): 9 s on 16 vCPUs (AMD EPYC).", "r²SCAN+SOC single point with band energies (18 atoms, 48 k-points, with a search for the band edges over many further k-points): 25 s on 16 vCPUs (Intel Xeon).", "Together these used 9.1 vCPU-minutes.", "Of these, the runs added for a study of the band edges with spin–orbit coupling (methods run: r²SCAN+SOC) used 6.7 vCPU-minutes.", "A calculation may also rest on runs that weren't added for it."]}}